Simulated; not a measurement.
{"formula": "Sr2YCoO6", "space_group": "I4/mmm", "property": "orbital make-up of the electronic states", "method": {"name": "r²SCAN+U (U = 2.3 eV on Co), with Löwdin's projections of the states", "program": "our DFT code", "known_error": "In our tests on eleven compounds of Cr to Ni, VASP's U, which acts on other orbitals than our DFT code's, gave the d states 1 to 9 points more of the valence edge, in one made the lowest empty state another band's, and moved the d states' centre up by up to 0.4 eV and the anion's p down by up to 0.6 in the five where those were compared, while another choice of orbitals often changes a share by 10 to 60% of itself."}, "notes": ["Our DFT code projects the states on free atoms' orbitals, made orthogonal by Löwdin's method, and our own script averages over energy, so counts and shares are approximate.", "A shell's centre is the mean energy of the middle 80% of its filled states, over all its element's atoms, and its marks are the means around their 10% and 90% points. Its count includes its share of the bonds, so a formally empty shell has one too.", "What a shell has below the lowest energy that is counted, as in the 2s bands of N, O and F, is left out, so its count can be short.", "Energies are from the valence-band top, and states are counted down to −12 eV. A shell may have gaps between its marks, so its centre is a mean and needn't be a level. Weight in a distant band can pull a mark far out, and the centre too.", "The U lowers the filled states of the shell that it acts on and raises the empty ones, so these figures depend on its size.", "The shares of the highest filled and the lowest empty state are means over any states that are degenerate with them. Those within 0.3 eV can differ, since a flatter band nearby can outweigh that state.", "The rest of the states lies in shells that aren't named, such as most elements' outer s, or in no orbital, as between the atoms. Most metals' empty p shells aren't projected on, so their neighbours' counts and shares take in part of that weight.", "The empty d shell of Sr is projected on for the shares, and not for the counts.", "The d shells of Sr and Y are wide enough to take in part of the neighbours' states, so their weight in the filled states can be too high.", "The remaining notes are on the crystal's structure and ground state.", "In our tests on oxides, the gap in r²SCAN with a U missed measured ones by 0.5 eV on average, and was about as often too wide as too narrow.", "r²SCAN+U can choose the wrong magnetic order, or give one to a crystal that really has none."], "caution": "The crystal's structure or ground state is in some doubt; see the notes after the results.", "structure": {"cell": {"a": 5.716, "c": 7.912}, "sites": [["Sr", "4d", 0, 0.5, 0.25], ["Y", "2a", 0, 0, 0], ["Co", "2b", 0, 0, 0.5], ["O", "4e", 0, 0, 0.2754], ["O", "8h", 0.2677, 0.2677, 0]], "relaxed_in": "r²SCAN+U (U = 2.3 eV on Co)", "starting_structure": "a calculated one from the Materials Project"}, "values": {"filled_shells": {"Y 4d": {"electrons_per_atom": 1.4, "centre_eV": -2.8, "lower_mark_eV": -5.0, "upper_mark_eV": -1.3}, "Co 3d": {"electrons_per_atom": 6.7, "centre_eV": -5.09, "lower_mark_eV": -6.8, "upper_mark_eV": -1.8}, "O 2p": {"electrons_per_atom": 5.0, "centre_eV": -2.19, "lower_mark_eV": -4.6, "upper_mark_eV": -0.6}}, "shares_within_0.3_eV_of_the_valence_band_top_percent": {"O 2p": 97, "Sr 4d": 1, "Co 3d": 1, "the rest": 1}, "shares_within_0.3_eV_of_the_conduction_band_bottom_percent": {"Co 3d": 68, "O 2p": 27, "Sr 4d": 2, "Y 4d": 2, "the rest": 2}, "shares_of_the_highest_filled_state_percent": {"O 2p": 99, "the rest": 1}, "shares_of_the_lowest_empty_state_percent": {"Co 3d": 73, "O 2p": 21, "Sr 4d": 2, "the rest": 3}}, "ground_state": {"method": "r²SCAN+U", "program": "our DFT code", "energy_above_hull_meV_per_atom": 106, "magnetic_order": "antiferromagnetic"}, "notes_on_the_results": {"notes": ["The remaining notes are on the crystal's structure and ground state.", "The electrons with a U may settle in several states, and this is the lowest that a search found in this cell."]}, "run_times": {"this_property": ["Our DFT code, r²SCAN+U single point with density of states, 2 runs (20 atoms, 100 k-points, 700-point k-mesh for the density of states, spin-polarised): 36 to 37 s each on 16 vCPUs (AMD EPYC).", "Of these, the runs added for the analysis of the shells (methods run: r²SCAN+U) used 9.6 vCPU-minutes.", "Of these, the runs added for the analysis of the band edges (methods run: r²SCAN+U) used 9.9 vCPU-minutes.", "A calculation may also rest on runs that weren't added for it."]}}